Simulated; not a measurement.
{"formula": "Sr2Pd2Sn3", "space_group": "C2/m", "property": "Mössbauer parameters", "of": {"nucleus": "119Sn"}, "method": {"name": "r²SCAN", "program": "dft", "known_error": "In our tests its isomer shifts missed 27 measured ones by 0.12 mm/s on average, and its splittings were typically a quarter off, and too large for tin(II)."}, "notes": ["The parameters are for atoms at rest. Velocities are for the γ ray of 23.87 keV. The splitting has the sign of eQVzz, for the excited level's tabulated quadrupole moment Q of −132 mb (Stone, IAEA, INDC(NDS)-0833, 2021). A site's number counts its element's sites in the structure's order.", "The isomer shift is against CaSnO₃ or SnO₂, from the density at the nucleus by a straight line that is fitted to the measured shifts of 27 sites. How well it ranks similar crystals hasn't been tested.", "Spin–orbit coupling is left out, which can move the gradients at and beside Sn. In our tests it moved some heavy elements' by next to nothing, and Bi's in Bi₂Se₃ by over half."], "structure": {"cell": {"a": 11.539, "b": 4.46, "c": 7.789, "beta": 117.77}, "sites": [["Sr", "4i", 0.3574, 0, 0.2192], ["Pd", "4i", 0.3691, 0, 0.7793], ["Sn", "2a", 0, 0, 0], ["Sn", "4i", 0.1336, 0, 0.4478]], "relaxed_in": "r²SCAN", "starting_structure": "a calculated one from the Alexandria database"}, "values": {"sites": {"Sn1": {"isomer_shift_mm_per_s": 1.72, "quadrupole_splitting_mm_per_s": -1.43, "Vzz_1e21_V_per_m2": 17.3, "asymmetry": 0.06, "Vzz_axis": "towards a neighbouring Sn"}, "Sn2": {"isomer_shift_mm_per_s": 2.13, "quadrupole_splitting_mm_per_s": -0.96, "Vzz_1e21_V_per_m2": 11.5, "asymmetry": 0.06, "Vzz_axis": "along a"}}, "mean_isomer_shift_mm_per_s": 1.99}, "ground_state": {"method": "r²SCAN", "program": "dft", "energy_above_hull_meV_per_atom": 90, "magnetic_order": "none"}, "notes_on_the_results": {"notes": ["By Löwdin's projections, Sn1's valence shell holds 1.31 s and 2.96 p electrons, of which the p orbital along the axis of Vzz holds 0.79 electrons, and the two across it 1.09 each on average; Sn2's valence shell holds 1.40 s and 2.69 p electrons, of which the p orbital along the axis of Vzz holds 0.80 electrons, and the two across it 0.94 each on average. These counts move charge from anions to cations, so they compare only between sites with like neighbours, and to about 0.03 electron. In our tests such counts followed large changes of a gradient, but not always those of about 10%. In a few test crystals an s electron was worth about +3.6 mm/s of shift, and a p electron −0.4."]}, "run_times": {"this_property": ["r²SCAN single point with electric field gradients, 2 runs (7 atoms): 14 s (1,152 k-points) and 24 s (2,160 k-points) on 16 vCPUs (AMD EPYC).", "r²SCAN single point (7 atoms, 525 k-points): 10 s on 16 vCPUs (AMD EPYC).", "Together these used 13 vCPU-minutes."]}}